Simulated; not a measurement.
{"step": "TaI5* → TaI4* + I*", "face": "Al₃Ta(110)", "about": "Part of a network of reactions for the thermal atomic layer deposition of Al3Ta on itself. The slab was cut from the crystal at rev-vdW-DF2's lattice (a = 3.846, c = 8.550 Å), and is 8.1 Å thick, with its lowest 57% of atoms held and Al outermost. In rev-vdW-DF2 it had the lowest surface energy of 23 endings of 9 low-index faces that aren't polar, each in its smallest cell, at chemical potentials midway between those of the film's equilibria with its two neighbouring solids. In rev-vdW-DF2's tests of this slab with Cl, CO and an adatom, a finer k-mesh than the energies' moved an energy of adsorption by up to 0.01 eV (0.7%), a wider cell (where the site was the same) by 0.01 eV (0.6%), and more held layers by 0.04 eV (2.3%), where the percentages are of those energies' mean size.", "method": "Plane-wave PAW DFT in our DFT code. rev-vdW-DF2 made the structures and vibrations, from starts that learned potentials proposed, and r²SCAN+rVV10, optB88-vdW and RPBE are single points on those structures. optB88-vdW is close kin to rev-vdW-DF2, so their agreement shows little, and RPBE has no dispersion, so it binds large fragments too weakly. A star marks what is adsorbed. Each fragment is alone in its cell on a clean face, where a film that grows is crowded and rough. Energies are electronic, with no zero-point energy unless they say so. The slab is Al66Ta18, with its lowest 48 atoms held, in a cell of 1.40 nm² by 25 Å, with a dipole correction. Its k-mesh is 2×2 shifted for structures and 3×3 for energies, which are extrapolated from a Gaussian smearing of 0.2 eV. Each energy had a search for lower electronic states. rev-vdW-DF2's also tested for a magnet, and the other methods have spin only where it found one. Wavenumbers are with the slab held still, so by the reduced mass the stretch of a bond to one of its atoms is too low, by up to about half where that atom is much the lighter. Reactants and products are each at their lowest found, and apart, from runs that aren't among those timed here. For a metal complex that any cycle doses, a whole silane, H2, O2, O3 and N2O, that is only among the forms in which it lands from the gas. Free molecules and solids were relaxed in rev-vdW-DF2 too, in cells and meshes of their own, and each method has one cutoff for them and the slab. Atoms count as bonded within 1.22 times the sum of their covalent radii plus 0.1 Å, and hollows of different stacking aren't told apart.", "search": "The learned potential PET-MAD began 18 scans and 40 guesses with the bonds half made, and refined the lowest, which it also tried at 24 other places. Another learned potential climbed from 32 copies of the lowest tops. DFT tried 3 of the lowest paths, and a lower one may exist. Moves between sites and conformers are taken to be faster than the step. One calculator jumped between all these structures, which is the likely cause of any warning on its trajectory's energy.", "known_errors": ["Against 15 barriers of small molecules on Ru, Rh, Ir and NiAl, derived from measurements (three are those of functionals that match molecular beams, one of them RPBE), the mean absolute error was 0.41 eV (46% of the mean size) in rev-vdW-DF2, 0.50 (55%) in r²SCAN+rVV10, 0.35 (39%) in optB88-vdW and 0.16 (18%) in RPBE. On average rev-vdW-DF2 put the 7 from the gas 0.56 eV (77%) too low, the 5 splittings on the surface 0.29 eV (31%) too low and the 3 recombinations 0.28 eV (22%) too high. In rev-vdW-DF2, 29 differences between them of over 0.2 eV (0.87 on average) were 58% off, and 86% had the right sign. So rev-vdW-DF2 missed our pass mark (0.2 eV and 25%, with differences under 50% off and 85% right in sign). RPBE met it. Trends between faces are barely tested. No measured case had a halogen, a precursor or a large ligand, or was on Mo or a silicide.", "In all 26 whole reactions that were checked against tabulated enthalpies (of metal halides, carbonyls and RuO₄), all four methods put the way from the gaseous precursor to the film too far uphill, by a mean 1.6 to 1.9 eV a molecule (47% to 57% of the mean size). Their spread doesn't show this error, and how it's shared among the steps is unknown.", "A random 162 steps were searched again on PET-MAD alone, about three times as hard and from another seed. In rev-vdW-DF2 its top was over 0.1 eV lower (about 14% of a typical barrier) in 24, and that much higher in 11. Only 10 of the lower ones were converged saddles that lead to the products, and those were at most 0.5 eV lower.", "As a test of the program alone, VASP made r²SCAN+rVV10 single points on the same structures for 1099 steps of smaller fragments without spin. Its barriers differed from our DFT code's by a mean 0.004 eV (0.6% of their mean size), and by at most 0.03."], "outcome": "The top is a saddle that was converged on DFT's forces, with a negative curvature along its mode. DFT relaxations from its two sides gave the structures before and after it. Those could stop at 0.05 eV/Å, so either may be a shelf and no true minimum.", "top_above_the_reactants_eV": {"rev-vdW-DF2": 0.12, "r²SCAN+rVV10": 0.36, "optB88-vdW": 0.17, "RPBE": 0.27, "range": "0.24 eV, 104% of their mean size (0.24 eV without RPBE)"}, "top_above_the_free_molecule_eV": {"rev-vdW-DF2": -2.57, "r²SCAN+rVV10": -2.53, "optB88-vdW": -2.49, "RPBE": -0.83, "range": "1.74 eV, 83% of their mean size (0.08 eV without RPBE)", "signs": "agree"}, "reaction_energy_eV": {"rev-vdW-DF2": -1.35, "r²SCAN+rVV10": -1.22, "optB88-vdW": -1.31, "RPBE": -1.33, "range": "0.13 eV, 10% of their mean size (0.13 eV without RPBE)", "signs": "agree"}, "rates": {"about": "By transition-state theory, at kT/h over the highest in free energy of the top and the two sides, with no tunnelling, diffusion or count of equivalent paths. Where two fragments meet, a constant is per site, and is to be multiplied by both coverages. The adsorbate's atoms vibrate harmonically on a rigid slab, with imaginary modes and those under 50 cm⁻¹ raised to that, which understates the entropy of what is loosely bound.", "°C": [200, 300, 400], "forward": {"rev-vdW-DF2_zero_point_change_to_the_top_eV": -0.01, "rev-vdW-DF2_prefactor_over_the_top_at_300_°C_per_s": "3.3e+12", "log10_rate_constant_per_s": {"rev-vdW-DF2": [11.3, 11.5, 11.7], "r²SCAN+rVV10": [8.8, 9.4, 9.9], "optB88-vdW": [10.8, 11.1, 11.3], "RPBE": [9.7, 10.2, 10.6], "range": [2.5, 2.1, 1.8], "range_without_RPBE": [2.5, 2.1, 1.8]}}, "backward": {"rev-vdW-DF2_zero_point_change_to_the_top_eV": 0.0, "rev-vdW-DF2_prefactor_over_the_top_at_300_°C_per_s": "1.4e+12", "log10_rate_constant_per_s": {"rev-vdW-DF2": [-3.5, -0.8, 1.1], "r²SCAN+rVV10": [-4.6, -1.7, 0.4], "optB88-vdW": [-3.7, -0.9, 1.0], "RPBE": [-4.9, -1.9, 0.2], "range": [1.4, 1.1, 0.9], "range_without_RPBE": [1.1, 0.9, 0.7]}}, "from_the_gas": {"about": "Of an ideal gas that is trapped at every collision, and then either leaves or takes this step, on 15 sites a nm².", "collisions_per_site_and_s_at_10_Pa": [2800.0, 2600.0, 2400.0], "log10_chance_per_collision": {"rev-vdW-DF2": [0.0, 0.0, 0.0], "r²SCAN+rVV10": [0.0, 0.0, 0.0], "optB88-vdW": [0.0, 0.0, 0.0], "RPBE": [0.0, 0.0, -0.1], "range": [0.0, 0.0, 0.1], "range_without_RPBE": [0.0, 0.0, 0.0]}}}, "in_rev-vdW-DF2": {"apart": {"TaI5*": "Ta to 3 Al and 1 Ta; I to 2 Al (×2); I to 1 Al (×2)", "TaI4*": "Ta to 4 Al and 1 Ta; I to 2 Al (×2); I to 1 Al (×2)", "I*": "I to 2 Al"}, "along_the_path": {"before": {"eV_against_the_top_on_the_structures_mesh": -0.06, "parting_Ta1–I5_Å": 2.96, "bonded": "Ta to 4 Al and 1 Ta; I to 2 Al (×4)"}, "top": {"eV_against_the_top_on_the_structures_mesh": 0.0, "parting_Ta1–I5_Å": 3.58, "bonded": "Ta to 4 Al and 1 Ta; I to 2 Al (×3)"}, "after": {"eV_against_the_top_on_the_structures_mesh": -1.25, "parting_Ta1–I5_Å": 6.2, "bonded": "Ta to 4 Al and 1 Ta; I to 2 Al (×3)"}}, "at_the_top": {"bonds_to_the_slab_Å": {"Ta1–Ta(s)": [2.9], "Ta1–Al(s)": [2.98, 3.02, 3.03, 3.09], "I2–Al(s)": [2.81, 2.86], "I3–Al(s)": [2.72, 3.11], "I5–Al(s)": [2.69, 3.1]}, "own_bonds_Å": {"Ta1–I2": 3.03, "Ta1–I3": 2.96, "Ta1–I4": 2.84, "Ta1–I6": 2.86}, "bader_charge_e": -1.92, "bader_charges_e": {"Ta1": 0.84, "I2": -0.61, "I3": -0.58, "I4": -0.47, "I5": -0.63, "I6": -0.47}, "work_function_eV": {"clean": 4.01, "with_it": 4.92}, "d_band_centre_of_the_bonded_atoms_when_clean_eV": 0.47, "largest_move_of_a_slab_atom_Å": 0.18, "wavenumbers_cm-1": "28i 18 27 35 41 54 61 64 67 75 77 91 103 112 119 129 132 142", "structure_Å": "Ta1 0.00 0.00 1.73; I2 -0.04 -2.95 2.42; I3 0.32 2.83 2.54; I4 2.71 -0.26 2.54; I5 -3.30 1.21 2.45; I6 -0.66 -0.10 4.51; Ta(s) -0.12 0.03 -1.17; Al(s) 1.28 -2.13 0.09; Al(s) -1.50 2.16 0.11; Al(s) -1.55 -2.07 0.16; Al(s) 1.32 2.17 0.10; Al(s) -4.23 2.14 0.11"}}, "run_times": ["a search for a fragment's poses with the learned potential PET-MAD (90 atoms): 703 s on 16 vCPUs (Intel Xeon).", "a search for a step's saddles with the learned potential PET-MAD (90 atoms): 1,010 s on 16 vCPUs (AMD EPYC).", "rev-vdW-DF2 search for a saddle and its ends in our DFT code, with the learned potential PET-MAD choosing the steps, 2 runs (90 atoms): 572 to 1,293 s each on 16 vCPUs (AMD EPYC).", "rev-vdW-DF2 relaxation of a slab in our DFT code (84 atoms): 35 s on 16 vCPUs (AMD EPYC).", "rev-vdW-DF2 single point on a slab in our DFT code, with a search for lower electronic states, 3 runs (84 to 90 atoms): 18 to 315 s each on 16 vCPUs (AMD EPYC).", "r²SCAN+rVV10 single point on a slab in our DFT code, with a search for lower electronic states, 2 runs (84 to 90 atoms): 126 to 150 s each on 16 vCPUs (AMD EPYC).", "optB88-vdW single point on a slab in our DFT code, with a search for lower electronic states, 2 runs (84 to 90 atoms): 29 to 116 s each on 16 vCPUs (AMD EPYC, Intel Xeon).", "RPBE single point on a slab in our DFT code, with a search for lower electronic states, 2 runs (84 to 90 atoms): 28 to 41 s each on 16 vCPUs (AMD EPYC).", "searches for saddles and their ends with a learned potential, and not DFT (90 atoms): 20 s on one shared H100.", "rev-vdW-DF2 force constants of an adsorbate by finite differences in our DFT code (90 atoms): 562 s on 16 vCPUs (AMD EPYC)."]}